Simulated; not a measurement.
{"formula": "C4H8B8N2", "space_group": "C2/c", "property": "relaxed structure and formation energy", "method": {"name": "r²SCAN+rVV10", "program": "dft", "known_error": "On molecular and organic crystals with hydrogen in our tests, none with a Hubbard U, it put 14 formation energies 0.1 eV per atom below their measured enthalpies, and made volumes 5% too small, on average. Its competing phases and elements may have used any of our builds. Put on one zero, their energies agreed within 0.13 meV per atom in nine of ten, but about one magnetic run in fifty ended in another state."}, "notes": ["The hull is built from a list of measured and predicted phases of these elements, in the same method. Most of those were relaxed by a learned potential and then loosely by DFT, which in a few left the potential's cell as it was.", "The formation energy leaves out zero-point energy, which matters with so much hydrogen.", "The cohesive energy is relative to free atoms, and not to free molecules.", "An organic compound can lie far above the hull and still keep, since its bonds change only over high barriers.", "The groups are judged by their atoms' distances, and leave out bonds to metals.", "A label such as C1 counts that element's sites, in the structure's order.", "The formation energy is relative to graphite, H₂ molecules, α-rhombohedral B and N₂ molecules.", "In a crystal of molecules, the gap in r²SCAN+rVV10 was typically 35 to 45% narrower than by G₀W₀ in our tests."], "structure": {"cell": {"a": 16.077, "b": 6.252, "c": 11.317, "beta": 129.49}, "sites": [["C", "8f", 0.0898, 0.2259, 0.2206], ["C", "8f", 0.1661, 0.2349, 0.1962], ["H", "8f", 0.0119, 0.1267, 0.6249], ["H", "8f", 0.0673, 0.3694, 0.5217], ["H", "8f", 0.1216, 0.4223, 0.8314], ["H", "8f", 0.1985, 0.0749, 0.4761], ["B", "8f", 0.0096, 0.0311, 0.1799], ["B", "8f", 0.0335, 0.3052, 0.4005], ["B", "8f", 0.0701, 0.4199, 0.2939], ["B", "8f", 0.113, 0.1437, 0.374], ["N", "8f", 0.2279, 0.2516, 0.1763]], "relaxed_in": "r²SCAN+rVV10", "before_relaxation": {"source": "a measured one from the Crystallography Open Database", "space_group": "C2/c", "cell": {"a": 16.164, "b": 6.373, "c": 11.691, "beta": 128.73}, "sites": [["C", "8f", 0.0886, 0.2215, 0.2204], ["C", "8f", 0.165, 0.2279, 0.1953], ["H", "8f", 0.014, 0.1082, 0.6336], ["H", "8f", 0.0607, 0.3607, 0.4977], ["H", "8f", 0.1143, 0.4464, 0.8253], ["H", "8f", 0.1893, 0.0834, 0.4566], ["B", "8f", 0.0102, 0.0291, 0.1824], ["B", "8f", 0.0323, 0.2998, 0.395], ["B", "8f", 0.0695, 0.4128, 0.2916], ["B", "8f", 0.1117, 0.1409, 0.3688], ["N", "8f", 0.2256, 0.2401, 0.1748]]}}, "values": {"formation_energy_eV_per_atom": 0.033, "energy_above_hull_meV_per_atom": 450, "cohesive_energy_eV_per_atom": 4.95, "band_gap_eV": 4.75, "gap_is_direct": false, "least_direct_gap_eV": 4.88, "density_g_per_cm3": 1.29, "volume_Å3_per_atom": 9.98, "magnetic_order": "none", "covalent_groups_of_non_metals_per_formula_unit": {"C4H8B8N2": 1}, "dimensions_of_bonding": 0, "is_polar": false, "nearest_neighbours_Å": {"C–N": 1.15, "H–B": 1.18, "C–C": 1.42}, "neighbours": {"C1": "1 C at 1.42 Å and 4 B at 1.61 Å", "C2": "1 N at 1.15 Å and 1 C at 1.42 Å (N–C–C 177°)", "H1, H2, H3 and H4": "1 B at 1.18 Å", "B1, B2, B3 and B4": "1 H at 1.18 Å, 1 C at 1.61 Å and 4 B at 1.79 to 1.87 Å", "N": "1 C at 1.15 Å"}, "lowest_mixture_of_other_formulas": [{"formula": "CH4", "space_group": "I-43m", "share_of_atoms": 0.455, "formation_energy_eV_per_atom": -0.258, "structure_is_from": "the Materials Project"}, {"formula": "B4C", "space_group": "Cm", "share_of_atoms": 0.341, "formation_energy_eV_per_atom": -0.13, "structure_is_from": "the Materials Project"}, {"formula": "BN", "space_group": "P6_3/mmc", "share_of_atoms": 0.182, "formation_energy_eV_per_atom": -1.409, "structure_is_from": "the Materials Project"}, {"formula": "C", "share_of_atoms": 0.023}], "energy_above_that_mixture_meV_per_atom": 450}, "measured": ["Measured at 173 K: a = 16.164 Å, b = 6.373 Å, c = 11.691 Å and β = 128.73° (Inorganic Chemistry, 2000; COD 4320951). The relaxed volume is 6.6% smaller. In the measured cell, the relaxed fractional coordinates put every atom but H within 0.08 Å of its measured place, and every H within 0.24 Å. A measured place of H is often rough, above all where it was found with X-rays, which hardly see H and put it too near the atom that it is bonded to.", "Measured: volume 10.68 Å³/atom (173 K, diffraction)."], "notes_on_the_results": {"notes": ["DFT reaches this structure both by itself and after a learned potential has taken the relaxation's first steps. No distortion of lower symmetry was looked for, except any that an order of spins or orbitals brings, so the crystal may be unstable against one.", "Its volume ends 7% smaller than in the measured structure from which it began. The calculation leaves out thermal and zero-point expansion.", "The strongest bonds, judged by their lengths, form separate C₄H₈B₈N₂ groups, and the shortest contact between those is H–H at 2.40 Å. Between atoms other than H it is C–N at 3.31 Å.", "No moments survive from a start with parallel spins.", "The band gap is indirect, from Γ to the zone-boundary point k = (0.5, 0.5, −0.5). The least direct gap lies at Γ. Here k is in the reciprocal axes of the conventional cell."]}, "run_times": {"relaxation_and_ground_state": ["The learned potential PET-MAD, first guess at the structure, which DFT may not use (44 atoms): 23 s on 4 vCPUs (AMD EPYC).", "r²SCAN+rVV10 single point, 2 runs (44 atoms, 24 k-points, spin-polarised): 8 to 11 s each on 16 vCPUs (Intel Xeon).", "r²SCAN+rVV10 relaxation, 5 runs (44 atoms): from 9 s (24 k-points, 2 steps) to 16 s (96 k-points, 2 steps) on 16 vCPUs (Intel Xeon), summing to 62 s.", "r²SCAN+rVV10 single point with band energies, 2 runs (44 atoms, 24 k-points): 11 s (bands at 13 k-points) and 29 s (bands at 65 k-points) on 16 vCPUs (Intel Xeon).", "Together these used 34 vCPU-minutes."]}}